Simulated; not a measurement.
{"formula": "Fe4Rh3Pt", "space_group": "Pmma", "property": "electric field gradients and quadrupole couplings", "method": {"name": "r²SCAN", "program": "dft", "known_error": "These runs use the DFT code's usual PAW data, as the ground state did."}, "notes": ["The gradients are for atoms at rest. Vzz is the tensor's principal value of largest size. A site's number counts its element's sites in the structure's order.", "Spin–orbit coupling is left out, which can move the gradients at and beside Pt. In our tests it moved some heavy elements' by next to nothing, and Bi's in Bi₂Se₃ by over half.", "We haven't compared a gradient at Pt with measurement, so the known error doesn't cover it.", "The gradients are those of the magnetic state, whose order, uneven filling of the orbitals or slight distortion can give a site a gradient or an asymmetry that the structure's symmetry forbids. Where it makes a site's atoms differ, the largest is given.", "The remaining notes are on the crystal's structure and ground state.", "r²SCAN puts the magnetic metals Cr, Fe and Co too low in energy beside many of their compounds, so one that has been made can seem unstable, most of all where that element is among its competing phases.", "The magnetic orders were compared without spin–orbit coupling, which is strong on Rh, and can change which is lowest.", "r²SCAN can give a metal moments that are too large, or that the real one lacks, and can choose the wrong order."], "caution": "Some of these results are doubtful; see the notes after them.", "values": {"sites": {"Fe1": {"Vzz_1e21_V_per_m2": -1.18, "asymmetry": 0.59}, "Fe2": {"Vzz_1e21_V_per_m2": 0.7, "asymmetry": 0.88}, "Rh1": {"Vzz_1e21_V_per_m2": -2.4, "asymmetry": 0.36}, "Rh2": {"Vzz_1e21_V_per_m2": -2.88, "asymmetry": 0.01}, "Rh3": {"Vzz_1e21_V_per_m2": -2.54, "asymmetry": 0.46}, "Pt": {"Vzz_1e21_V_per_m2": 2.21, "asymmetry": 0.3, "Vzz_axis": "at 48° to its shortest bond (to Fe)"}}}, "structure": {"cell": {"a": 8.595, "b": 5.835, "c": 4.334}, "sites": [["Fe", "4g", 0, 0.2497, 0], ["Fe", "4k", 0.25, 0.2476, 0.4567], ["Rh", "2c", 0, 0, 0.5], ["Rh", "2e", 0.25, 0, 0.9651], ["Rh", "2f", 0.25, 0.5, 0.9468], ["Pt", "2d", 0, 0.5, 0.5]], "relaxed_in": "r²SCAN", "starting_structure": "a calculated one from the Alexandria database"}, "ground_state": {"method": "r²SCAN", "program": "dft", "energy_above_hull_meV_per_atom": 45, "magnetic_order": "ferromagnetic"}, "notes_on_the_results": {"notes": ["At Pt, a coarser mesh of k-points changes the gradient by 8%.", "By Löwdin's projections in the DFT code, Pt's d orbitals hold 9.07 electrons, and dxy + dx²−y² − (dxz + dyz)/2 − dz² is −0.06, with z along the axis of Vzz. These counts move charge from anions to cations, so they compare only between sites with like neighbours, and to about 0.03 electron. A positive imbalance makes Vzz more positive, but uneven p orbitals, which aren't counted, often outweigh it.", "The gradient at Pt is what is left of large parts that cancel.", "At Fe1, Fe2, Rh1, Rh2 and Rh3, a coarser mesh of k-points may change the gradient by up to a quarter, or by 0.04 × 10²¹ V/m² where it is small.", "Where the asymmetry is near 1, Vzz's sign and axis say little."]}, "run_times": {"this_property": ["r²SCAN single point with electric field gradients (16 atoms, 864 k-points, spin-polarised): 3.3 min on 16 vCPUs (Intel Xeon).", "r²SCAN single point with electric field gradients on a coarser k-mesh as a check (16 atoms, 384 k-points, spin-polarised): 1.8 min on 16 vCPUs (Intel Xeon).", "r²SCAN single point (16 atoms, 384 k-points, spin-polarised): 96 s on 16 vCPUs (Intel Xeon).", "Together these used 1.8 vCPU-hours."]}}